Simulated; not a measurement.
{"formula": "Y2SnSi2", "space_group": "P4/mbm", "property": "relaxed structure and formation energy", "method": {"name": "r²SCAN", "program": "dft", "known_error": "On alloys and other crystals with few anions or none in our tests, it missed measured formation enthalpies by 0.05 eV per atom and volumes by 1.5% on average. Its competing phases and elements may have used any of our builds. Put on one zero, their energies agreed within 0.13 meV per atom in nine of ten, but about one magnetic run in fifty ended in another state."}, "notes": ["A learned potential took the relaxation's first steps, and DFT finished it. No distortion of lower symmetry was looked for, except any that an order of spins or orbitals brings, so the crystal may be unstable against one.", "The values with spin–orbit coupling rest on a further run, with no atom moved. All the others leave it out.", "The hull is built from a list of measured and predicted phases of these elements, in the same method. Most of those were relaxed by a learned potential and then loosely by DFT, which in a few left the potential's cell as it was.", "In our tests the cohesive energies of 22 transition metals missed by 0.4 eV per atom on average, and a compound carries its elements' errors in proportion.", "The states at the Fermi level are averaged over about 0.1 eV.", "The formation energy is relative to hcp Y (ferromagnetic in r²SCAN, unlike the real metal; the moments lower that metal by about 40 meV per Y atom), grey Sn and diamond Si.", "Our list of phases has no other structure of this formula, so none was compared.", "r²SCAN puts grey tin, the reference for Sn, about 0.1 eV per atom too far below white tin, the metal (against the real difference in Mehl et al., arXiv:2010.07168). So a metal's formation energy can be about 0.1 eV too high for each Sn atom, as our fit to measured intermetallics also finds, with a wide scatter. That changes its energy above the hull only where elemental Sn is a competing phase."], "values": {"formation_energy_eV_per_atom": -0.702, "energy_above_hull_meV_per_atom": 50, "cohesive_energy_eV_per_atom": 4.87, "band_gap_eV": 0.0, "states_at_fermi_level_per_eV_per_atom": 0.41, "unenhanced_sommerfeld_coefficient_mJ_per_K2_per_mol_of_atoms": 0.97, "density_g_per_cm3": 5.26, "volume_Å3_per_atom": 22.29, "magnetic_order": "none", "formation_energy_with_spin_orbit_eV_per_atom": -0.701, "band_gap_with_spin_orbit_eV": 0.0, "states_at_fermi_level_with_spin_orbit_per_eV_per_atom": 0.41, "dimensions_of_bonding": 3, "is_polar": false, "nearest_neighbours_Å": {"Si–Si": 2.36, "Sn–Si": 2.94, "Y–Si": 2.98}, "neighbours": {"Y": "6 Si (2 at 2.98 and 4 at 3.04 Å) and 4 Sn at 3.40 Å", "Sn": "4 Si at 2.94 Å and 8 Y at 3.40 Å", "Si": "1 Si at 2.36 Å, 2 Sn at 2.94 Å and 6 Y (2 at 2.98 and 4 at 3.04 Å)"}, "shortest_distances_of_other_pairs_Å": {"Y–Y": 3.72}, "lowest_mixture_of_other_formulas": [{"formula": "Y3Si5", "space_group": "P-62c", "share_of_atoms": 0.4, "formation_energy_eV_per_atom": -0.725, "structure_is_from": "our own calculations"}, {"formula": "YSi", "space_group": "Cmcm", "share_of_atoms": 0.3, "formation_energy_eV_per_atom": -0.9, "structure_is_from": "the Materials Project"}, {"formula": "YSn2", "space_group": "Cmcm", "share_of_atoms": 0.3, "formation_energy_eV_per_atom": -0.639, "structure_is_from": "the Materials Project"}], "energy_above_that_mixture_meV_per_atom": 50}, "structure": {"cell": {"a": 7.298, "c": 4.184}, "sites": [["Y", "4g", 0.18, 0.68, 0], ["Sn", "2b", 0, 0, 0.5], ["Si", "4h", 0.3856, 0.8856, 0.5]], "relaxed_in": "r²SCAN", "before_relaxation": {"source": "a calculated one from the Alexandria database", "space_group": "P4/mbm", "cell": {"a": 7.3, "c": 4.178}, "sites": [["Y", "4g", 0.1797, 0.6797, 0], ["Sn", "2b", 0, 0, 0.5], ["Si", "4h", 0.3847, 0.8847, 0.5]]}}, "notes_on_the_results": {"notes": ["The relaxed crystal is itself among the listed phases, one built by analogy with a form of Ce₂SnSi₂.", "No lower state came from starting with parallel or opposed spins."]}, "run_times": {"relaxation_and_ground_state": ["The learned potential PET-MAD, first guess at the structure, which DFT may not use (10 atoms): 9 s on 4 vCPUs (AMD EPYC).", "r²SCAN single point, 9 runs (10 atoms): from 6 s (160 k-points, light settings) to 21 s (160 k-points, spin-polarised, light settings) on 4 vCPUs (AMD EPYC), summing to 1.7 min.", "r²SCAN single point, 3 runs (20 atoms, 96 k-points, spin-polarised, light settings): 6 to 10 s each on 16 vCPUs (AMD EPYC), summing to 25 s.", "r²SCAN relaxation (10 atoms, 225 k-points, 4 steps): 7 s on 16 vCPUs (AMD EPYC).", "r²SCAN single point with band energies (10 atoms, 192 k-points, bands at 128 k-points): 7 s on 16 vCPUs (AMD EPYC).", "r²SCAN single point with density of states (10 atoms, 108 k-points, 864-point k-mesh for the density of states): 15 s on 4 vCPUs (AMD EPYC).", "r²SCAN+SOC single point with density of states (10 atoms, 108 k-points, 864-point k-mesh for the density of states): 23 s on 16 vCPUs (AMD EPYC).", "Together these used 25 vCPU-minutes."]}}